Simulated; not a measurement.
{"formula": "CsTl4Sb2", "space_group": "Cmmm", "property": "orbital make-up of the electronic states", "method": {"name": "r²SCAN+rVV10, with Löwdin's projections of the states", "program": "our DFT code", "known_error": "In our tests on 61 crystals, our DFT code and VASP agreed within 0.05 eV on a centre and 1 point on a share nine times in ten, but another choice of orbitals often changes a share by 10 to 60% of itself, and typically moves a centre by 0.1 eV, or by 0.3 for an early metal's d and 0.7 for a metal's p."}, "notes": ["Our DFT code projects the states on free atoms' orbitals, made orthogonal by Löwdin's method, and our own script averages over energy, so counts and shares are approximate.", "A shell's centre is the mean energy of the middle 80% of its filled states, over all its element's atoms, and its marks are the means around their 10% and 90% points. Its count includes its share of the bonds, so a formally empty shell has one too.", "Energies are from the Fermi level, and states are counted down to −17 eV. A shell may have gaps between its marks, so its centre is a mean and needn't be a level. Weight in a distant band can pull a mark far out, and the centre too.", "Densities of states are of both spins, and are converged to about 5%, except beside narrow peaks and in dips. Those at the Fermi level are averaged over about 0.1 eV, so beside a steep edge they take in its tail.", "The empty d shell of Cs isn't projected on, though those of Ca, Sr and Ba are. So the other atoms' figures take in part of that weight, and can read up to about a fifth higher than they would beside one of those three.", "The rest of the states lies in shells that aren't named, such as most elements' outer s, or in no orbital, as between the atoms. Most metals' empty p shells aren't projected on, so their neighbours' counts and shares take in part of that weight.", "These states are calculated without spin–orbit coupling, which would split Cs 5p, Sb 5p and Tl 6p."], "structure": {"cell": {"a": 5.138, "b": 18.565, "c": 5.111}, "sites": [["Cs", "2a", 0, 0, 0], ["Tl", "4i", 0, 0.3172, 0], ["Tl", "4j", 0, 0.1828, 0.5], ["Sb", "4j", 0, 0.4222, 0.5]], "relaxed_in": "r²SCAN+rVV10", "starting_structure": "a calculated one from the Alexandria database"}, "values": {"filled_shells": {"Cs 5p": {"electrons_per_atom": 6.0, "centre_eV": -9.26, "lower_mark_eV": -9.8, "upper_mark_eV": -8.7}, "Tl 6s": {"electrons_per_atom": 1.7, "centre_eV": -5.82, "lower_mark_eV": -8.4, "upper_mark_eV": -2.3}, "Tl 6p": {"electrons_per_atom": 1.4, "centre_eV": -3.46, "lower_mark_eV": null, "upper_mark_eV": -0.6}, "Sb 5s": {"electrons_per_atom": 1.7, "centre_eV": -8.92, "lower_mark_eV": -10.9, "upper_mark_eV": -4.9}, "Sb 5p": {"electrons_per_atom": 3.5, "centre_eV": -2.28, "lower_mark_eV": -6.9, "upper_mark_eV": -0.7}}, "states_at_the_fermi_level_per_eV_per_atom": 0.31, "mean_states_per_eV_per_atom_in_ranges_from_the_fermi_level": {"−1.5 to 0 eV": 0.45, "−0.3 to 0 eV": 0.31, "0 to 0.3 eV": 0.49, "0 to 1.5 eV": 0.46}, "shares_at_the_fermi_level_percent": {"Tl 6p": 53, "Sb 5p": 26, "Tl 6s": 13, "Sb 5s": 3, "the rest": 5}, "states_at_the_fermi_level_per_eV_per_atom_of_its_element": {"Tl 6s": 0.071, "Tl 6p": 0.29, "Sb 5s": 0.035, "Sb 5p": 0.29}}, "ground_state": {"method": "r²SCAN+rVV10", "program": "our DFT code", "energy_above_hull_meV_per_atom": 29, "magnetic_order": "none"}, "notes_on_the_results": {"notes": ["Part of Tl 6p lies far down, among the s bands, which pull its lower mark down to −9.3 eV, so that isn't given as a value.", "Within 1.5 eV of the Fermi level the density of states, per eV and atom and averaged over about 0.1 eV, is highest (0.69) at −1.15 eV. It stays above half of that from −2.48 to −0.63 eV, which reaches beyond those 1.5 eV. Within 1.5 eV of the Fermi level it is lowest (0.29) at −0.50 eV."]}, "run_times": {"this_property": ["Our DFT code, r²SCAN+rVV10 single point with density of states (7 atoms, 7×7×7 k-mesh, 13×13×13 k-mesh for the density of states): 30 s on 16 vCPUs (Intel Xeon)."]}}